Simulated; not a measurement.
{"formula": "Mg5PdIn2Ga2", "space_group": "P4/mbm", "property": "orbital make-up of the electronic states", "method": {"name": "r²SCAN, with Löwdin's projections of the states", "program": "our DFT code", "known_error": "In our tests on 61 crystals, our DFT code and VASP agreed within 0.05 eV on a centre and 1 point on a share nine times in ten, but another choice of orbitals often changes a share by 10 to 60% of itself, and typically moves a centre by 0.1 eV, or by 0.3 for an early metal's d and 0.7 for a metal's p."}, "notes": ["Our DFT code projects the states on free atoms' orbitals, made orthogonal by Löwdin's method, and our own script averages over energy, so counts and shares are approximate.", "A shell's centre is the mean energy of the middle 80% of its filled states, over all its element's atoms, and its marks are the means around their 10% and 90% points. Its count includes its share of the bonds, so a formally empty shell has one too.", "Energies are from the Fermi level, and states are counted down to −12 eV, or −17 for In 5s, In 5p, Ga 4s and Ga 4p. A shell may have gaps between its marks, so its centre is a mean and needn't be a level. Weight in a distant band can pull a mark far out, and the centre too.", "Densities of states are of both spins, and are converged to about 5%, except beside narrow peaks and in dips. Those at the Fermi level are averaged over about 0.1 eV, so beside a steep edge they take in its tail.", "The rest of the states lies in shells that aren't named, such as most elements' outer s, or in no orbital, as between the atoms. Most metals' empty p shells aren't projected on, so their neighbours' counts and shares take in part of that weight.", "These states are calculated without spin–orbit coupling, which would split In 5p."], "structure": {"cell": {"a": 11.659, "c": 3.046}, "sites": [["Mg", "2c", 0, 0.5, 0.5], ["Mg", "8j", 0.0298, 0.1909, 0.5], ["Pd", "2a", 0, 0, 0], ["In", "4g", 0.1884, 0.6884, 0], ["Ga", "4g", 0.3611, 0.8611, 0]], "relaxed_in": "r²SCAN", "starting_structure": "a calculated one from the Alexandria database"}, "values": {"filled_shells": {"Pd 4d": {"electrons_per_atom": 9.7, "centre_eV": -3.44, "lower_mark_eV": -4.3, "upper_mark_eV": -2.5}, "In 5s": {"electrons_per_atom": 1.4, "centre_eV": -5.18, "lower_mark_eV": -8.3, "upper_mark_eV": -1.5}, "In 5p": {"electrons_per_atom": 2.4, "centre_eV": -3.02, "lower_mark_eV": -7.0, "upper_mark_eV": -0.6}, "Ga 4s": {"electrons_per_atom": 1.5, "centre_eV": -6.23, "lower_mark_eV": -8.9, "upper_mark_eV": -2.0}, "Ga 4p": {"electrons_per_atom": 3.0, "centre_eV": -2.71, "lower_mark_eV": -6.6, "upper_mark_eV": -0.6}}, "states_at_the_fermi_level_per_eV_per_atom": 0.33, "mean_states_per_eV_per_atom_in_ranges_from_the_fermi_level": {"−1.5 to 0 eV": 0.36, "−0.3 to 0 eV": 0.3, "0 to 0.3 eV": 0.37, "0 to 1.5 eV": 0.35}, "shares_at_the_fermi_level_percent": {"Ga 4p": 29, "In 5p": 27, "In 5s": 6, "Ga 4s": 6, "Pd 4d": 3, "the rest": 28}, "states_at_the_fermi_level_per_eV_per_atom_of_its_element": {"Pd 4d": 0.11, "In 5s": 0.1, "In 5p": 0.44, "Ga 4s": 0.094, "Ga 4p": 0.48}}, "ground_state": {"method": "r²SCAN", "program": "our DFT code", "energy_above_hull_meV_per_atom": 77, "magnetic_order": "none"}, "notes_on_the_results": {"notes": ["Within 1.5 eV of the Fermi level the density of states, per eV and atom and averaged over about 0.1 eV, is highest (0.46) at −1.35 eV. Within 1.5 eV of the Fermi level it is lowest (0.25) at +0.40 eV."]}, "run_times": {"this_property": ["Our DFT code, r²SCAN single point with density of states (20 atoms, 108 k-points, 792-point k-mesh for the density of states): 82 s on 16 vCPUs (Intel Xeon)."]}}